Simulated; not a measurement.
{"formula": "Cs2CaMnF6", "space_group": "Fm-3m", "property": "effective masses", "method": {"name": "r²SCAN+U without spin–orbit coupling or phonons, as the bare bands' conductivity masses, averaged over each edge's carriers at 300 K", "program": "The DFT code and BoltzTraP2 26.3.1"}, "notes": ["The distance to the next band is the least at one k-point, among the states within 0.1 eV of the edge.", "A density-of-states mass is that of one band with both spins which would hold as many carriers.", "The moments are held in their order, which a real crystal may have lost at 300 K. Another order, even of nearly the same energy, can halve or double a heavy mass.", "These masses can depend strongly on the U, and with the same U two codes differed by a quarter in one of our tests. Real carriers in such a crystal may hop as small polarons, which are left out.", "The remaining notes are on the crystal's structure and ground state.", "In our tests on five chlorides and bromides, the gap in r²SCAN with a U was up to 1.5 eV too narrow. We have tested no fluoride, whose gap may be several eV too narrow.", "r²SCAN+U can choose the wrong magnetic order, or give one to a crystal that really has none."], "caution": "Some of these results are doubtful; see the notes after them.", "structure": {"cell": {"a": 8.84}, "sites": [["Cs", "8c", 0.25, 0.25, 0.25], ["Ca", "4a", 0, 0, 0], ["Mn", "4b", 0.5, 0.5, 0.5], ["F", "24e", 0.2568, 0, 0]], "relaxed_in": "r²SCAN+U (U = 1.7 eV on Mn)", "starting_structure": "a guess, made by putting other elements into another crystal's structure, and relaxing or resizing it with learned potentials"}, "values": {"electron_mass_mₑ": 0.47, "electron_density_of_states_mass_mₑ": 0.29, "effective_density_of_conduction_states_at_300_K_per_cm3": 4e+18, "conduction_bottom_at": "Γ", "distance_to_the_next_conduction_band_of_its_spin_eV": 1.37, "distance_to_the_conduction_bottom_of_the_other_spin_eV": 0.43, "hole_mass_mₑ": 6.0, "hole_density_of_states_mass_mₑ": 16, "effective_density_of_valence_states_at_300_K_per_cm3": 1.7e+21, "valence_top_at": "L", "distance_to_the_next_valence_band_of_its_spin_eV": 0.0, "distance_to_the_valence_top_of_the_other_spin_eV": 2.71}, "ground_state": {"method": "r²SCAN+U", "program": "dft", "energy_above_hull_meV_per_atom": 0, "magnetic_order": "ferromagnetic", "kind_of_order_is_decided_in_this_method": false}, "notes_on_the_results": {"notes": ["Two bands of one spin meet at the valence top, to within 5 meV.", "The remaining notes are on the crystal's structure and ground state.", "The magnetic order is undecided, since the lowest states are too close to rank with confidence.", "The gap depends on the order: in r²SCAN+U and on the same k-points, another state, with opposed spins and no net moment, has a gap that is 0.26 eV wider."], "on_the_method": {"known_error": "We have no test on magnets or on bands as narrow as its holes', whose masses depend strongly on the functional and the U, and whose real carriers often hop as small polarons."}}, "run_times": {"this_property": ["r²SCAN+U single point with band energies, 2 runs (10 atoms, 6×6×6 k-mesh, spin-polarised): 11 s (bands at 1 k-point) and 20 s (bands at 20 k-points) on 4 vCPUs (AMD EPYC).", "r²SCAN+U single point with band energies, 4 runs (10 atoms, 6×6×6 k-mesh, spin-polarised): from 9 s (bands at 65 k-points) to 26 s (bands at 320 k-points) on 16 vCPUs, summing to 58 s.", "BoltzTraP2, band interpolation and Boltzmann transport (10 atoms, 4 bands, 169 irreducible k-points): 4 s on 4 vCPUs (Intel Xeon).", "Together these used 18 vCPU-minutes."]}}